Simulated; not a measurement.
{"formula": "Li2AgPtF8", "space_group": "Cmmm", "property": "refractive index and optical absorption", "method": {"name": "r²SCAN by independent particles, moved to HSE06's gap, without excitons, local fields, phonons or spin–orbit coupling", "program": "dft", "known_error": "We have no test on magnets, and in our tests on 54 other crystals with direct gaps over 1.2 eV, it missed the refractive index measured below the gap by 3% on average."}, "notes": ["Spin–orbit coupling, which is left out, narrows the band gap by an estimated 0.05 eV, and may move the onsets by as much.", "The onsets share the error of HSE06's gap. We have no test on such magnets, and in our tests on 44 magnetic insulators of 3d metals HSE06 missed the measured gap by 0.7 eV on average.", "The remaining notes are on the crystal's structure and ground state.", "r²SCAN can choose the wrong magnetic order, or give one to a crystal that really has none."], "caution": "Some of these results are doubtful; see the notes after them.", "structure": {"cell": {"a": 6.508, "b": 6.573, "c": 6.745}, "sites": [["Li", "4k", 0, 0, 0.2376], ["Ag", "2b", 0.5, 0, 0], ["Pt", "2c", 0.5, 0, 0.5], ["F", "4g", 0.1882, 0, 0], ["F", "4h", 0.2018, 0, 0.5], ["F", "8n", 0, 0.3021, 0.2862]], "relaxed_in": "r²SCAN", "starting_structure": "a calculated one from the Alexandria database"}, "values": {"refractive_index_at_long_wavelengths": 1.75, "electronic_permittivity": 3.07, "refractive_index_at_589_nm": 1.87, "refractive_index_at_589_nm_by_polarisation": {"along a": 2.12, "along b": 1.61, "along c": 1.83}, "birefringence_at_long_wavelengths": 0.312, "birefringence_at_589_nm": 0.508, "abbe_number": 4.4, "onset_of_direct_absorption_at_1_per_μm_eV": 2.87, "onset_above_band_gap_eV": 0.02, "onset_of_direct_absorption_at_10_per_μm_eV": 2.87, "direct_absorption_at_589_nm_per_μm": 0, "efficiency_of_an_ideal_solar_cell_0.5_μm_thick_by_direct_absorption_percent": 4.5}, "ground_state": {"method": "r²SCAN", "program": "dft", "energy_above_hull_meV_per_atom": 40, "magnetic_order": "antiferromagnetic"}, "notes_on_the_results": {"notes": ["Every transition is moved up by 1.69 eV, which makes the least direct gap 2.87 eV, as in HSE06. The band gap in HSE06 is 2.85 eV, and without phonons nothing is absorbed between the two.", "The transition across r²SCAN's least direct gap is weak: its Kane energy 2|p|²/m is 0.24 eV, as a mean over polarisations (0.66 along a, 0.00 along b and 0.07 along c). No transition at that point up to 3.0 eV higher has a mean Kane energy of 1 eV. But absorption is strong just above that gap, so the transition across the least direct gap doesn't describe the edge.", "Some polarisation reaches 1 per μm at 2.87 eV, and each has done so by 3.24 eV. But they don't all reach it at once until 4.07 eV. By axis, it is first reached at 2.87 eV along a, 3.24 eV along b and 2.87 eV along c.", "Up to 10 eV, the mean ε₂, smoothed by 0.1 eV, has 5 peaks, of which the lowest in energy and the most prominent are 1.5 at 3.9 eV, 2.4 at 5.2 eV, 3.4 at 8.7 eV and 5.0 at 9.5 eV.", "Sunlight (AM1.5G) offers 2.8 mA/cm² above the band gap of 2.85 eV, of which a film 500 nm thick on a mirror, with no reflection at its front, absorbs 1.9. With only the radiative loss of a perfect absorber with that gap, a film's efficiency would be 4.5%. That is as uncertain as the absorption near the edge.", "The shift exceeds the gap that it corrects, so the strength of the absorption near the edge is uncertain. Where that absorption is strong, the index is uncertain too, even at long wavelengths. In a magnet one shift for all transitions is crude, and those within an ion's own shell, which colour many such crystals, are missing. If p, d or f levels of Pt form a band edge, spin–orbit coupling mixes them, which can brighten a weak or forbidden transition, though not one that parity forbids, and can shrink the spread between polarisations.", "The remaining notes are on the crystal's structure and ground state.", "Without a U, the gap in r²SCAN of a compound with moments on an open d shell can be several times too narrow."]}, "run_times": {"this_property": ["HSE06 single point with band energies (24 atoms, 30 k-points, bands at 5 k-points, spin-polarised): 80 s on 16 vCPUs (Intel Xeon).", "r²SCAN single point with independent-particle optics (24 atoms, 128 k-points, 175 bands, k·p interpolation between the k-points, spin-polarised): 1.9 min on 16 vCPUs (Intel Xeon).", "r²SCAN single point with independent-particle optics (24 atoms, 128 k-points, 1 k-point for the optics, 41 empty bands, spin-polarised): 42 s on 16 vCPUs (Intel Xeon).", "Together these used 62 vCPU-minutes."]}}